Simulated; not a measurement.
{"formula": "BaScO2F", "space_group": "P4/mmm", "property": "orbital make-up of the electronic states", "method": {"name": "r²SCAN, with Löwdin's projections of the states", "program": "our DFT code", "known_error": "In our tests on 61 crystals, our DFT code and VASP agreed within 0.05 eV on a centre and 1 point on a share nine times in ten, but another choice of orbitals often changes a share by 10 to 60% of itself, and typically moves a centre by 0.1 eV, or by 0.3 for an early metal's d and 0.7 for a metal's p."}, "notes": ["Our DFT code projects the states on free atoms' orbitals, made orthogonal by Löwdin's method, and our own script averages over energy, so counts and shares are approximate.", "A shell's centre is the mean energy of the middle 80% of its filled states, over all its element's atoms, and its marks are the means around their 10% and 90% points. Its count includes its share of the bonds, so a formally empty shell has one too.", "What a shell has below the lowest energy that is counted, as in the 2s bands of N, O and F, is left out, so its count can be short.", "Energies are from the valence-band top, and states are counted down to −12 eV, or −17 for Ba 5p. A shell may have gaps between its marks, so its centre is a mean and needn't be a level. Weight in a distant band can pull a mark far out, and the centre too.", "The shares of the highest filled and the lowest empty state are means over any states that are degenerate with them. Those within 0.3 eV can differ, since a flatter band nearby can outweigh that state.", "The rest of the states lies in shells that aren't named, such as most elements' outer s, or in no orbital, as between the atoms. Most metals' empty p shells aren't projected on, so their neighbours' counts and shares take in part of that weight.", "The empty d shell of Ba is projected on for the shares, and not for the counts.", "The d shells of Ba and Sc are wide enough to take in part of the neighbours' states, so their weight in the filled states can be too high.", "These states are calculated without spin–orbit coupling, which would split Ba 5p.", "The remaining notes are on the crystal's structure and ground state.", "The gap in r²SCAN is typically 20 to 30% too narrow, by our tests."], "structure": {"cell": {"a": 4.164, "c": 4.161}, "sites": [["Ba", "1a", 0, 0, 0], ["Sc", "1d", 0.5, 0.5, 0.5], ["O", "2e", 0, 0.5, 0.5], ["F", "1c", 0.5, 0.5, 0]], "relaxed_in": "r²SCAN", "starting_structure": "a calculated one from the Alexandria database"}, "values": {"filled_shells": {"Ba 5p": {"electrons_per_atom": 5.9, "centre_eV": -11.55, "lower_mark_eV": -11.9, "upper_mark_eV": -10.7}, "Sc 3d": {"electrons_per_atom": 1.2, "centre_eV": -2.99, "lower_mark_eV": -6.9, "upper_mark_eV": -1.5}, "O 2p": {"electrons_per_atom": 5.2, "centre_eV": -1.77, "lower_mark_eV": -2.9, "upper_mark_eV": -0.7}, "F 2p": {"electrons_per_atom": 5.6, "centre_eV": -6.09, "lower_mark_eV": -6.9, "upper_mark_eV": -5.7}}, "shares_within_0.3_eV_of_the_valence_band_top_percent": {"O 2p": 96, "Ba 5d": 2, "the rest": 1}, "shares_within_0.3_eV_of_the_conduction_band_bottom_percent": {"Sc 3d": 88, "Ba 5d": 10, "O 2p": 1, "the rest": 1}, "shares_of_the_highest_filled_state_percent": {"O 2p": 99, "the rest": 1}, "shares_of_the_lowest_empty_state_percent": {"Sc 3d": 86, "Ba 5d": 13}}, "ground_state": {"method": "r²SCAN", "program": "our DFT code", "energy_above_hull_meV_per_atom": 75, "magnetic_order": "none"}, "notes_on_the_results": {"notes": ["The highest energy at which Ba 5p holds most of the states is −11.12 eV, and the next band begins 3.90 eV above that."]}, "run_times": {"this_property": ["Our DFT code, r²SCAN single point with density of states, 2 runs (5 atoms, 6×6×6 k-mesh, 13×13×13 k-mesh for the density of states): 11 to 12 s each on 4 vCPUs (AMD EPYC).", "Of these, the runs added for the analysis of the shells (methods run: r²SCAN) used 44 vCPU-seconds.", "Of these, the runs added for the analysis of the band edges (methods run: r²SCAN) used 48 vCPU-seconds.", "A calculation may also rest on runs that weren't added for it."]}}